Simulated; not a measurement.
{"formula": "Rb2KPuO5", "space_group": "Immm", "property": "magnetic ground state among collinear orders", "method": {"name": "r²SCAN+U (U = 1 eV on Pu)", "program": "dft", "known_error": "Our tests don't give its error for the magnetic order of a compound of Np or Pu, and it can choose the wrong order, or give one to a crystal that really has none."}, "notes": ["The moments are spins alone, and a site's is that within a sphere whose radius is about 0.4 of its atom's shortest bond.", "A label such as O2 counts that element's sites, in the structure's order.", "The values with spin–orbit coupling rest on a further run, with no atom moved and the spins started along c. All the others leave it out. A small change in an actinide's spin doesn't show that the coupling matters little.", "The moments on plutonium are the spins alone, without the orbital moment, which opposes the spin and is usually as large or larger. The real moments on plutonium, and their order, may be quite different, or they may vanish.", "With spin–orbit coupling a gap in r²SCAN+U is usually too narrow, so it needn't be nearer the real one than the gap without."], "caution": "Some of these results are doubtful; see the notes after them.", "structure": {"cell": {"a": 4.308, "b": 6.183, "c": 12.96}, "sites": [["Rb", "4i", 0, 0, 0.2767], ["K", "2b", 0, 0.5, 0.5], ["Pu", "2d", 0.5, 0, 0.5], ["O", "2c", 0.5, 0.5, 0], ["O", "8l", 0, 0.2805, 0.1061]], "relaxed_in": "r²SCAN+U (U = 1 eV on Pu)", "starting_structure": "a calculated one from the Alexandria database"}, "values": {"magnetic_order": "antiferromagnetic", "kind_of_order_is_decided_in_this_method": true, "net_moment_μB_per_formula_unit": 0.0, "site_moments_μB": {"Pu": [1.15, -1.15], "O2": [0.07, -0.07]}, "with_spin_orbit": {"sizes_of_spin_moments_μB": {"Pu": 1.07}}, "without_it_on_the_same_k_points": {"sizes_of_spin_moments_μB": {"Pu": 1.15}}, "list_of_orders": [{"order": "the ground state's order (spins opposed in all of the Pu–Pu pairs at 4.31 Å, all at 6.18 Å and half at 7.50 Å)", "energy_meV_per_magnetic_atom": -10.1}, {"order": "spins opposed in all of the Pu–Pu pairs at 4.31 Å, none at 6.18 Å and half at 7.50 Å", "energy_meV_per_magnetic_atom": -10.1}, {"order": "parallel spins", "energy_meV_per_magnetic_atom": 0}, {"order": "spins opposed in none of the Pu–Pu pairs at 4.31 Å, all at 6.18 Å and half at 7.50 Å", "energy_meV_per_magnetic_atom": 0.0}]}, "ground_state": {"method": "r²SCAN+U", "program": "dft", "energy_above_hull_meV_per_atom": 6}, "notes_on_the_results": {"notes": ["By their coarse meshes of k-points, the list's energies can be several meV off.", "Spins are opposed in all of the Pu–Pu pairs at 4.31 Å and in all at 6.18 Å. The spins form alternating (110) layers, 3.5 Å apart. The pairs that O bridges at over 140° are Pu–O–Pu at 4.31 Å (180°), all opposed.", "This is the lowest state found from six collinear starts. The list's distances and energies, per Pu, are from rougher runs with fewer k-points, on the structure relaxed from parallel spins. With the full k-points, and relaxed only where that promised a gain, this state lies 10.2 meV per Pu below parallel spins. Relaxing this order promised next to no gain, so its structure is the one to which the parallel start relaxed. The list leaves out further states, from +0.1 up.", "The electrons with a U may settle in several states, and this is the lowest that a search found in this cell."]}}